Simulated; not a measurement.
{"formula": "SrAgGe2O6", "space_group": "C2/c", "property": "orbital make-up of the electronic states", "method": {"name": "r²SCAN, with Löwdin's projections of the states", "program": "our DFT code", "known_error": "In our tests on 61 crystals, our DFT code and VASP agreed within 0.05 eV on a centre and 1 point on a share nine times in ten, but another choice of orbitals often changes a share by 10 to 60% of itself, and typically moves a centre by 0.1 eV, or by 0.3 for an early metal's d and 0.7 for a metal's p."}, "notes": ["Our DFT code projects the states on free atoms' orbitals, made orthogonal by Löwdin's method, and our own script averages over energy, so counts and shares are approximate.", "A shell's centre is the mean energy of the middle 80% of its filled states, over all its element's atoms, and its marks are the means around their 10% and 90% points. Its count includes its share of the bonds, so a formally empty shell has one too.", "What a shell has below the lowest energy that is counted, as in the 2s bands of N, O and F, is left out, so its count can be short.", "Energies are from the valence-band top, and states are counted down to −12 eV, or −17 for Ge 4s. A shell may have gaps between its marks, so its centre is a mean and needn't be a level. Weight in a distant band can pull a mark far out, and the centre too.", "The shares of the highest filled and the lowest empty state are means over any states that are degenerate with them. Those within 0.3 eV can differ, since a flatter band nearby can outweigh that state.", "The rest of the states lies in shells that aren't named, such as most elements' outer s, or in no orbital, as between the atoms. Most metals' empty p shells aren't projected on, so their neighbours' counts and shares take in part of that weight.", "The empty d shell of Sr is projected on for the shares, and not for the counts.", "The d shell of Sr is wide enough to take in part of the neighbours' states, so its weight in the filled states can be too high.", "The remaining notes are on the crystal's structure and ground state.", "r²SCAN can choose the wrong magnetic order, or give one to a crystal that really has none."], "caution": "The crystal's structure or ground state is in some doubt; see the notes after the results.", "structure": {"cell": {"a": 11.08, "b": 10.183, "c": 5.785, "beta": 110.58}, "sites": [["Ag", "4e", 0, 0.2261, 0.25], ["Sr", "4e", 0, 0.6108, 0.25], ["Ge", "8f", 0.2085, 0.0815, 0.6715], ["O", "8f", 0.1245, 0.2293, 0.6195], ["O", "8f", 0.1256, 0.4113, 0.1928], ["O", "8f", 0.1499, 0.0164, 0.3655]], "relaxed_in": "r²SCAN", "starting_structure": "a calculated one from the Alexandria database"}, "values": {"filled_shells": {"Ag 4d": {"electrons_per_atom": 9.4, "centre_eV": -2.79, "lower_mark_eV": -4.6, "upper_mark_eV": -0.8}, "Ge 4s": {"electrons_per_atom": 0.5, "centre_eV": -7.54, "lower_mark_eV": -8.8, "upper_mark_eV": -5.0}, "Ge 4p": {"electrons_per_atom": 1.0, "centre_eV": -4.29, "lower_mark_eV": -6.3, "upper_mark_eV": -2.1}, "O 2p": {"electrons_per_atom": 5.1, "centre_eV": -2.64, "lower_mark_eV": -5.7, "upper_mark_eV": -0.9}}, "shares_within_0.3_eV_of_the_valence_band_top_percent": {"O 2p": 61, "Ag 4d": 31, "Ge 4p": 1, "Sr 4d": 1, "the rest": 5}, "shares_within_0.3_eV_of_the_conduction_band_bottom_percent": {"O 2p": 49, "Ag 4d": 40, "Ge 4p": 2, "Sr 4d": 1, "the rest": 8}, "shares_of_the_highest_filled_state_percent": {"O 2p": 64, "Ag 4d": 30, "Ge 4p": 1, "the rest": 5}, "shares_of_the_lowest_empty_state_percent": {"O 2p": 43, "Ag 4d": 42, "Ge 4p": 3, "Sr 4d": 1, "Ge 4s": 1, "the rest": 10}}, "ground_state": {"method": "r²SCAN", "program": "our DFT code", "energy_above_hull_meV_per_atom": 94, "magnetic_order": "antiferromagnetic"}, "notes_on_the_results": {"notes": ["The remaining notes are on the crystal's structure and ground state.", "Without a U, the gap in r²SCAN of a compound with moments on an open d shell can be several times too narrow."]}, "run_times": {"this_property": ["Our DFT code, r²SCAN single point with density of states, 2 runs (40 atoms, 45 k-points, 360-point k-mesh for the density of states, spin-polarised): 6.9 to 8.0 min each on 16 vCPUs (AMD EPYC).", "Of these, the runs added for the analysis of the shells (methods run: r²SCAN) used 1.8 vCPU-hours.", "Of these, the runs added for the analysis of the band edges (methods run: r²SCAN) used 2.1 vCPU-hours.", "A calculation may also rest on runs that weren't added for it."]}}